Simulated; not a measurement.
{"property": "core-level binding energies and their shifts (XPS)", "surface": "bare Si(111), with adatoms and rest atoms (2×2)", "species": "EtSH (ethanethiol), after a reaction on the surface. It is split into C2H5S (bonded to the surface's Si) and H (bonded to the surface's Si). Within the adsorbate 1 S–H bond opened.", "structure_from": "r²SCAN+rVV10 in our DFT code relaxed it, after a search with a learned potential. That search was for the whole adsorbate and met this product on the way, so other products may lie lower, and the barrier to it wasn't calculated. In that functional it lies at -2.50 eV from the clean slab and the free adsorbate.", "series": ["Core levels of the products of the adsorption of EtSH on Si(111), changing how the surface is ended"], "slab": "The slab was cut from the bulk crystal, with 3 bilayers, adatoms on T4 sites and an H-capped back. The lowest bilayer and its H are held. Here its cell has 75 Si, 18 H, 2 C and S in all, on 1.54 nm², which makes 0.65 of the added species per nm². The (2×2) pattern is a model of the real face's larger 7×7 reconstruction.", "definition": "A binding energy is the energy that takes one electron out of that atom's core shell, with the other electrons relaxed and the nuclei held, as in the main line of an X-ray photoelectron spectrum (XPS). It counts from the clean face's vacuum level, with the substrate's own lines held where they are on the clean face, as spectra are aligned in practice. A measured spectrum counts from the sample's Fermi level, and so lies several eV lower, so it's the distances between the lines here, the substrate's included, that compare with one. A shift is this line less the other, so that a positive one is a higher binding energy. Its initial-state part is the change in the depth of the shell's Kohn–Sham level without a hole, and its final-state part is the rest, which is negative where the hole is better screened. Satellites, multiplets and vibrations are left out.", "method": "Plane-wave PAW DFT in VASP 6.6.1, in r²SCAN, HSE06 and PBEsol, all on that one structure, with a cutoff of 450 eV, real-space projectors, Gaussian smearing of 0.05 eV, a shifted 2×2 mesh, and the Coulomb kernel cut off across the vacuum. The PAW files are Si_GW, H, C and S_GW. Each energy is the difference of two self-consistent total energies, with and without the hole (ΔSCF). The hole is spherical and has no spin, and the rest of the core is frozen. The runs have no spin. The electron leaves the slab. Our own classical correction turns the thin slab, with a hole in every cell, into a thick solid with one hole. It treats the hole as a charge in a layered dielectric (after Komsa and Pasquarello, Phys. Rev. Lett. 110, 095505, 2013), whose permittivity is the slab's own answer to a field in r²SCAN. With a hole the bands' fillings are held, with few or no empty bands, so VASP's warnings of too few bands and of their order are expected. The energy is minimised until a step gains under 3 meV, or for at most 16 steps (twice, if those still gain over 30), in PBEsol from the ground state's orbitals, and then in each other functional from the last one's. That aims at the state which grows out of the ground state, though where the hole pulls an empty level down, electrons can drift into it. HSE06 took one point of that mesh, plus r²SCAN's change from there to the whole mesh. Charges are Bader's, from critic2, and count the hole's own. They're only a rough guide to a shift, since a hole makes its atom's basin swell, and the border between two atoms of one element moves easily. So a species' gain of Bader electrons overstates what the hole draws from the slab, most of all where its atom is bonded to the surface. A bond here is a distance within about 0.4 Å of the sum of two covalent radii.", "scale": "The calculation gives only differences, so each functional is made to match one measured line of each element, which no shift depends on: S 2p3/2 at 170.2 eV in H2S gas (as given by Jolly, 1980); C 1s at 290.84 eV in CH4 gas (as given by Wang and Chong, 2025); Si 2p3/2 at 107.1 eV in SiH4 gas (our estimate from the 107.3 eV that Ozaki et al., 2016 give for Si 2p, which we take for the doublet's centre).", "known_errors": "Our lab check was on bare and ended faces of Si, Ge, diamond and SiC, small organic molecules on Si and Ge, and bare III–V faces. r²SCAN missed 31 measured shifts between two lines of one element in one sample by 0.12 eV on average, or 25% of their mean size (HSE06 by 0.12 eV and PBEsol by 0.14 eV), and by 0.6 at most, and had the right sign in 24 of the 25 of 0.2 eV or more. It missed 6 distances between lines of unlike elements by 0.17 eV on average, or 0.06% (HSE06 by 0.16 eV and PBEsol by 0.24 eV), and by 0.3 at most. In a change of those from one species or surface to another it missed by 0.23 eV, or 25% of the changes' mean size. That met our own marks. It had no case like this one, with such a species on this sort of substrate, so these values' errors may be larger. On the molecules by which we chose the PAW files, r²SCAN's shifts differed on average from those of all-electron PySCF, whose whole core relaxes, by 0.29 eV for S (6%; 6 molecules; 0.05 eV in the final-state part alone), 0.05 eV for C (1%; 10 molecules; 0.03 eV in the final-state part alone) and 0.18 eV for Si (7%; 6 molecules; 0.11 eV in the final-state part alone). In tests on a few insulators and semiconductors, a line moved by 0.03 eV on average and 0.16 at most with the holes twice as far apart, at the same coverage (21 holes, in PBEsol); by 0.03 eV on average and 0.10 at most with a thicker slab (9 holes, in PBEsol); by 0.01 eV on average and 0.08 at most with a finer k-mesh (15 holes, in PBEsol); by 0.03 eV on average and 0.13 at most with a cutoff of 600 eV and exact projectors (9 holes, in r²SCAN). No shift of a surface species from a free molecule was checked against measurements, and such a one also has the error of the face's vacuum level. The lines are for this coverage, and include the field of the species in the other cells. In three PBEsol tests outside metals, a quarter of the coverage moved a line by 0.14 to 0.37 eV, or 14 to 27% of the species' change to the vacuum level. A line also depends on its structure: bonds 0.02 Å shorter moved one molecule's Hf 4f by 0.22 eV.", "substrate": {"about": "Its own lines are of a hole on one atom near the clean slab's middle, which is only 4 Å under its outermost atoms, moved by their initial-state shifts to the mean of that element's atoms there.", "binding_energy_eV": {"Si 2p3/2": {"r²SCAN": 104.08, "HSE06": 104.1, "PBEsol": 104.23}}, "electronic_permittivity_in_the_slab's_middle_in_r²SCAN": 14.1, "change_of_the_vacuum_level_from_the_clean_face's_in_r²SCAN_eV": -0.18}, "lines": [{"line": "S 2p3/2", "atom": "S1", "which_is": "S in C2H5S, bonded to C, and to Si of the surface", "atoms_like_it_with_itself": 1, "bond_lengths_ang": {"C": [1.84], "surface Si": [2.13]}, "height_over_the_clean_face's_outermost_heavy_atom_ang": 2.4, "binding_energy_eV": {"r²SCAN": 166.76, "HSE06": 166.73, "PBEsol": 166.82}, "shifts": [{"from": "free EtSH's S bonded to H and C", "eV": {"r²SCAN": -2.41, "HSE06": -2.47, "PBEsol": -2.4}, "initial-state_part_in_r²SCAN_eV": 0.27, "final-state_part_in_r²SCAN_eV": -2.68}], "in_r²SCAN": {"bader_charge_without_and_with_the_hole_e": [-0.72, -0.42], "species'_gain_of_bader_electrons_with_the_hole": 0.34, "correction_for_the_hole's_images_already_included_eV": 2.18}}, {"line": "C 1s", "atom": "C2", "which_is": "C in C2H5S, bonded to 2 H, C and S", "atoms_like_it_with_itself": 1, "bond_lengths_ang": {"H": [1.09, 1.09], "C": [1.52], "S": [1.84]}, "height_over_the_clean_face's_outermost_heavy_atom_ang": 2.7, "binding_energy_eV": {"r²SCAN": 289.9, "HSE06": 289.88, "PBEsol": 289.9}, "shifts": [{"from": "free EtSH's C bonded to 2 H, C and S", "eV": {"r²SCAN": -1.64, "HSE06": -1.67, "PBEsol": -1.68}, "initial-state_part_in_r²SCAN_eV": 0.31, "final-state_part_in_r²SCAN_eV": -1.95}], "in_r²SCAN": {"bader_charge_without_and_with_the_hole_e": [-0.09, -1.04], "species'_gain_of_bader_electrons_with_the_hole": 0.26, "correction_for_the_hole's_images_already_included_eV": 2.32}}, {"line": "C 1s", "atom": "C3", "which_is": "C in C2H5S, bonded to 3 H and C", "atoms_like_it_with_itself": 1, "bond_lengths_ang": {"H": [1.09, 1.09, 1.09], "C": [1.52]}, "height_over_the_clean_face's_outermost_heavy_atom_ang": 2.7, "binding_energy_eV": {"r²SCAN": 289.46, "HSE06": 289.42, "PBEsol": 289.45}, "shifts": [{"from": "free EtSH's C bonded to 3 H and C", "eV": {"r²SCAN": -1.44, "HSE06": -1.49, "PBEsol": -1.47}, "initial-state_part_in_r²SCAN_eV": 0.15, "final-state_part_in_r²SCAN_eV": -1.59}], "in_r²SCAN": {"bader_charge_without_and_with_the_hole_e": [-0.04, -1.11], "species'_gain_of_bader_electrons_with_the_hole": 0.16, "correction_for_the_hole's_images_already_included_eV": 2.41}}, {"line": "Si 2p3/2", "atom": "Si4", "which_is": "surface Si bonded to 3 Si, and to S of the species", "atoms_like_it_with_itself": 1, "bond_lengths_ang": {"Si": [2.45, 2.47, 2.48], "species S": [2.13]}, "height_over_the_clean_face's_outermost_heavy_atom_ang": 0.2, "binding_energy_eV": {"r²SCAN": 104.74, "HSE06": 104.79, "PBEsol": 104.81}, "shifts": [{"from": "the substrate's own line", "eV": {"r²SCAN": 0.66, "HSE06": 0.69, "PBEsol": 0.58}, "initial-state_part_in_r²SCAN_eV": 0.67, "final-state_part_in_r²SCAN_eV": -0.01}], "in_r²SCAN": {"bader_charge_without_and_with_the_hole_e": [0.73, -0.38], "correction_for_the_hole's_images_already_included_eV": 1.91}}, {"line": "Si 2p3/2", "atom": "Si5", "which_is": "surface Si bonded to H and 3 Si", "atoms_like_it_with_itself": 1, "bond_lengths_ang": {"H": [1.49], "Si": [2.34, 2.34, 2.34]}, "height_over_the_clean_face's_outermost_heavy_atom_ang": -1.1, "binding_energy_eV": {"r²SCAN": 104.3, "HSE06": 104.33, "PBEsol": 104.38}, "shifts": [{"from": "the substrate's own line", "eV": {"r²SCAN": 0.22, "HSE06": 0.22, "PBEsol": 0.15}, "initial-state_part_in_r²SCAN_eV": -0.09, "final-state_part_in_r²SCAN_eV": 0.31}], "in_r²SCAN": {"bader_charge_without_and_with_the_hole_e": [0.71, -0.81], "correction_for_the_hole's_images_already_included_eV": 1.83}}], "agreement_of_the_functionals": {"shifts_whose_sign_they_agree_on": 5, "shifts_whose_sign_they_disagree_on": 0, "their_mean_span": "0.07 eV, or 5% of the shifts' mean size"}, "clean_face's_top_atoms'_binding_energies_in_r²SCAN_eV": ["Si bonded to 4 Si, 0.0 Å deep: 104.58", "Si bonded to 3 Si, 0.7 Å deep: 103.16", "Si bonded to 4 Si, 1.3 Å deep: 104.15", "Si bonded to 4 Si, 1.8 Å deep: 104.14"], "structure": {"about": "In Å, with z along the outward normal. The atoms with lines are numbered, and the rest of the species and the slab's nearest atoms follow.", "cell_ang": [[13.315, 0.0, 0.0], [-6.657, 11.531, 0.0], [0.0, 0.0, 24.0]], "atoms": ["S1 0.00 0.00 0.00", "C2 1.82 -0.02 0.31", "C3 2.41 -1.42 0.32", "Si4 0.03 -0.04 -2.13", "Si5 -2.17 3.81 -3.46", "H 3.48 -1.36 0.52", "H 1.94 -2.04 1.08", "H 2.27 -1.90 -0.65", "H 1.93 0.47 1.28", "H 2.30 0.62 -0.43", "H -2.18 3.83 -1.97", "Si 0.05 3.78 -4.19", "Si -3.28 5.73 -4.21", "Si -3.26 1.87 -4.19", "Si -1.97 -0.06 -3.54", "Si 1.05 -1.78 -3.56", "Si 1.08 1.70 -3.55", "Si 0.04 -0.03 -4.78", "Si 4.47 -0.02 -3.05"]}, "run_times": ["the ground state of a slab in VASP, in PBEsol and then r²SCAN, with its answer to a field (96 atoms): 651 s on 16 vCPUs (Intel Xeon).", "the ground state of a slab in VASP, in PBEsol and then r²SCAN and then HSE06 (96 atoms): 843 s on 16 vCPUs (AMD EPYC).", "a core hole of a slab in VASP, in PBEsol and then r²SCAN, 5 runs (96 atoms): 393 to 538 s each on 16 vCPUs (AMD EPYC, Intel Xeon).", "a core hole of a slab in VASP, in PBEsol and then r²SCAN and then HSE06, 5 runs (96 atoms): 467 to 750 s each on 16 vCPUs (AMD EPYC, Intel Xeon)."]}